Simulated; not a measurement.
{"formula": "HfZrGe2O8", "space_group": "I-4m2", "property": "a calculation that gave no result", "of": {"calculation": "a search for hops in a learned potential", "settings": {"ion": "Zr", "by": "interstitial"}}, "method": {"name": "a search for hops in a learned potential, for the crystal as relaxed in r²SCAN", "program": "UPET 0.3.1, and the DFT code"}, "notes": ["The remaining notes are on the crystal's structure and ground state.", "The gap in r²SCAN is typically 20 to 30% too narrow, by our tests."], "structure": {"cell": {"a": 6.692, "c": 6.266}, "sites": [["Hf", "2a", 0, 0, 0], ["Zr", "2c", 0, 0.5, 0.25], ["Ge", "2b", 0, 0, 0.5], ["Ge", "2d", 0, 0.5, 0.75], ["O", "8i", 0.1867, 0, 0.6937], ["O", "8i", 0.3117, 0, 0.0579]], "relaxed_in": "r²SCAN", "starting_structure": "a calculated one from the Alexandria database"}, "ground_state": {"method": "r²SCAN", "program": "dft", "energy_above_hull_meV_per_atom": 21, "magnetic_order": "none"}, "notes_on_the_results": {"notes": ["No barrier is given for interstitial Zr, since the search in the learned potential failed to reach the saddle of a hop that may decide the barrier, and a second search, in PET-OMat, gave no sound path either. So DFT had no sound path to calculate. The search ran in the learned potential PET-MAD, in a supercell of 48 atoms that repeats every 9.2 Å, with the crystal's lattice held. The interstitial and its saddles were then relaxed again in a cell of 288 atoms (15.7 Å), whose energies are given. The potential has no notion of charge. The interstitial can rest in several forms. Form A is at (0.40, 0.19, 0.17), with 4 O at 1.93 to 2.21 Å, 2 more O at 2.27 to 2.30 Å and 2 Ge at 2.72 to 3.02 Å (1 atom of Ge has moved 1.6 Å). Form B, which is 0.09 eV higher, is at (0.19, 0.11, 0.42), with 4 O at 1.93 to 2.22 Å, 2 more O at 2.26 to 2.30 Å and 2 Ge at 2.72 to 3.02 Å (1 atom of Ge has moved 1.6 Å). Energies are counted from the interstitial's lowest form. The interstitial's lowest hops are one from form B to form B, of 1.27 Å, with its saddle at 0.51 eV; one from form A to form A, of 1.29 Å, at 0.61 eV in the smaller cell. A saddle that is given only for the smaller cell couldn't be followed into the larger. Of 6 candidate hops, 2 were followed to a saddle. Halfway along, and roughly relaxed by the potential in the smaller cell, one hop whose saddle wasn't reached lies at −0.68 eV (under the lowest form that was found). The search broke down there, so that is no result. The search was then repeated with PET-OMat as the potential. As the potential relaxes them, without DFT, the hops that it followed to a saddle cross the crystal along a, or along a like direction in a separate row at 2.05 eV, which is at best an upper limit. That figure doesn't count as a value. Every barrier, place, length and energy here, but the perfect crystal's, comes from structures that the learned potential relaxed and DFT didn't. Fixed settings of the search for hops, unless a run says otherwise: BFGS relaxes the defect's forms to 0.015 eV/Å or for 150 steps, whichever comes first. Each hop is first relaxed halfway along, in up to 5 of the roomiest ways past the atoms in between. Only hops that may bear on a barrier, and a few more, get a band, by one of those ways. Another way gets one only if its middle lies below that band's top, so a lower way can be missed. A band starts with 5 to 9 images between its ends, and has springs of 1 eV/Å² and the improved tangent. FIRE moves it to 0.3 eV/Å or for 25 steps, and then, with its top image climbing and looser limits for the others, to 0.04 eV/Å or for 80 steps. A band that passes a resting place is split there. A top image that hasn't settled is then moved on its own, by BFGS. A hop is given up if its ends relax to other places, if over 0.12 eV/Å is left on its top image, or if an atom jumps over 2.2 Å between images. In a larger cell BFGS relaxes each form and saddle to 0.01 eV/Å or for 110 steps, with a saddle kept from moving along its unstable mode, or along its band if none is found. It counts as lost there if its fastest atom's distance to one of its 4 nearest neighbours changes by over 0.3 Å. Any band still running 120 minutes into the search is stopped, and so is any relaxation at 180 minutes. Fixed settings of the denser bands in PET-MAD: up to 12 hops that still have no saddle, and may decide the easiest path or the barrier that was asked for, get such bands from two starts, and keep the lower. Those have 7 to 35 images between their ends, whatever number the run has set, and springs of 5 eV/Å². FIRE moves them whole for up to 250 steps, and only then do their top images climb, by BFGS. They are given up 220 minutes into the search, and in this potential the search's other two limits on time are 180 minutes longer than usual. Within one search, any second potential only recalculates the energies, with no atom moved, and its figures aren't given here."]}, "run_times": {"this_calculation": ["The learned potential PET-MAD, relaxations and nudged elastic bands for an interstitial's hops, then single points of the smaller cell in PET-OMat (49 atoms, at least 2 paths, minima and saddles relaxed again with 289 atoms): 51 min on 16 vCPUs (AMD EPYC).", "The learned potential PET-OMat, relaxations and nudged elastic bands for an interstitial's hops, then single points of the smaller cell in PET-MAD (49 atoms, at least 7 paths, minima and saddles relaxed again with 289 atoms): 2.4 h on 16 vCPUs (AMD EPYC).", "Together these used 52 vCPU-hours."]}}